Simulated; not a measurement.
{"formula": "CoRu7", "space_group": "P-6m2", "property": "orbital make-up of the electronic states", "method": {"name": "r²SCAN, with Löwdin's projections of the states", "program": "our DFT code", "known_error": "In our tests on 61 crystals, our DFT code and VASP agreed within 0.05 eV on a centre and 1 point on a share nine times in ten, but another choice of orbitals often changes a share by 10 to 60% of itself, and typically moves a centre by 0.1 eV, or by 0.3 for an early metal's d and 0.7 for a metal's p."}, "notes": ["Our DFT code projects the states on free atoms' orbitals, made orthogonal by Löwdin's method, and our own script averages over energy, so counts and shares are approximate.", "A shell's centre is the mean energy of the middle 80% of its filled states, over all its element's atoms, and its marks are the means around their 10% and 90% points. Its count includes its share of the bonds, so a formally empty shell has one too.", "Energies are from the Fermi level, and states are counted down to −12 eV. A shell may have gaps between its marks, so its centre is a mean and needn't be a level. Weight in a distant band can pull a mark far out, and the centre too.", "Densities of states are of both spins, and are converged to about 5%, except beside narrow peaks and in dips. Those at the Fermi level are averaged over about 0.1 eV, so beside a steep edge they take in its tail.", "The rest of the states lies in shells that aren't named, such as most elements' outer s, or in no orbital, as between the atoms. Most metals' empty p shells aren't projected on, so their neighbours' counts and shares take in part of that weight.", "The remaining notes are on the crystal's structure and ground state.", "r²SCAN puts the magnetic metals Cr, Fe and Co too low in energy beside many of their compounds, so one that has been made can seem unstable, most of all where that element is among its competing phases.", "r²SCAN can give a metal moments that are too large, or that the real one lacks, and can choose the wrong order."], "caution": "The crystal's structure or ground state is in some doubt; see the notes after the results.", "structure": {"cell": {"a": 5.368, "c": 4.224}, "sites": [["Co", "1a", 0, 0, 0], ["Ru", "1d", "1/3", "2/3", 0.5], ["Ru", "3j", 0.5001, 0.4999, 0], ["Ru", "3k", 0.838, 0.162, 0.5]], "relaxed_in": "r²SCAN", "starting_structure": "an ordered model of a disordered alloy, made by putting other elements into a structure from the Materials Project or the Crystallography Open Database and relaxing it with the learned potential PET-OMat"}, "values": {"filled_shells": {"Co 3d": {"electrons_per_atom": 7.7, "centre_eV": -2.46, "lower_mark_eV": -4.7, "upper_mark_eV": -0.7}, "Ru 4d": {"electrons_per_atom": 7.2, "centre_eV": -3.33, "lower_mark_eV": -5.8, "upper_mark_eV": -0.9}}, "states_at_the_fermi_level_per_eV_per_atom": 0.98, "mean_states_per_eV_per_atom_in_ranges_from_the_fermi_level": {"−1.5 to 0 eV": 1.0, "−0.3 to 0 eV": 0.92, "0 to 0.3 eV": 0.92, "0 to 1.5 eV": 1.2}, "shares_at_the_fermi_level_percent": {"Ru 4d": 81, "Co 3d": 13, "the rest": 6}, "states_at_the_fermi_level_per_eV_per_atom_of_its_element": {"Co 3d": 1.04, "Ru 4d": 0.91}}, "ground_state": {"method": "r²SCAN", "program": "our DFT code", "energy_above_hull_meV_per_atom": 77, "magnetic_order": "antiferromagnetic"}, "notes_on_the_results": {"notes": ["Within 1.5 eV of the Fermi level the density of states, per eV and atom and averaged over about 0.1 eV, is highest (1.48) at +1.35 eV. Within 1.5 eV of the Fermi level it is lowest (0.77) at −0.60 eV.", "The remaining notes are on the crystal's structure and ground state.", "A non-collinear magnetic order, of which none was calculated, is likely to be lower."]}, "run_times": {"this_property": ["Our DFT code, r²SCAN single point with density of states (16 atoms, 252 k-points, 1,344-point k-mesh for the density of states, spin-polarised): 2.6 min on 16 vCPUs (Intel Xeon)."]}}